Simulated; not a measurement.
{"formula": "SrSF", "space_group": "Cmce", "property": "point defect", "of": {"defect": "O on F's site"}, "method": {"name": "HSE06 supercell at one k-point, with the atoms held where r²SCAN left them after a search in PBEsol, and corrected for its size", "program": "VASP 6.6.1, with our DFT code for the band gap and the permittivities, and pydefect 0.10.1 for the correction"}, "notes": ["Charges from +1 to −1 were calculated, in a supercell of 72 atoms whose images lie 12.1 Å apart. There, at one mean-value k-point, away from Γ, VASP relaxed eight defect structures with PBEsol, and then, with r²SCAN, the best at each charge that the defect held. A relaxation stops, often at its first step in the second functional, once it is predicted to gain under 4 meV more in the first or 8 meV in the second, and that gain is counted. One that runs out of steps may have up to 50 meV left. The size correction (after Kumagai and Oba) uses a static permittivity of 8.3 to 8.6 by axis.", "The remaining notes are on the crystal's structure and ground state.", "The gap in r²SCAN is typically 20 to 30% too narrow, by our tests."], "caution": "Some of these results are doubtful; see the notes after them.", "structure": {"cell": {"a": 13.201, "b": 6.047, "c": 6.042}, "sites": [["Sr", "8d", 0.1489, 0, 0], ["S", "8f", 0, 0.1234, 0.3766], ["F", "8e", 0.25, 0.2573, 0.25]], "relaxed_in": "r²SCAN", "starting_structure": "a calculated one from the Alexandria database"}, "values": {"stable_charges": null, "transition_levels": null}, "ground_state": {"method": "r²SCAN", "program": "our DFT code", "energy_above_hull_meV_per_atom": 13, "magnetic_order": "none"}, "notes_on_the_results": {"notes": ["VASP then ran HSE06 on two of the defect's structures and on the perfect cell, with the atoms held. Those are the states that were stable in r²SCAN or might become so, and the hybrid hasn't tested any other charge. The valence-band top is the perfect cell's highest level, moved by r²SCAN's step from its k-point to the true top, and the gap of 2.7 eV is HSE06's by our DFT code.", "Its levels in HSE06 aren't settled, since not every run finished soundly.", "Counting from the valence-band top, the study from r²SCAN's energies, in the same gap, has (0/−1) not settled.", "These further numbers aren't settled. HSE06 has only a state at a charge of −1, and so no level."], "on_the_method": {"known_error": "Only two deep acceptors' levels were checked, which were 0.06 and 0.13 eV deeper than measured."}}, "run_times": {"this_property": ["Our DFT code, r²SCAN single point (12 atoms, 36 k-points): 10 s on 4 vCPUs (Intel Xeon Platinum 8259CL).", "Our DFT code, HSE06 single point with band energies (12 atoms, 36 k-points, bands at 3 k-points): 50 s on 16 vCPUs (AMD EPYC).", "Our DFT code, r²SCAN single point with band energies (12 atoms, 90 k-points, bands at 4 k-points): 10 s on 4 vCPUs (AMD EPYC).", "Our DFT code, r²SCAN DFPT Γ-point phonons, permittivity and Born charges with their ground state (12 atoms, 64 k-points, further k-points of its own for the field's response): 41 s on 16 vCPUs (AMD EPYC).", "pydefect, finite-size charge corrections, 16 runs: 2 to 3 s each on 4 vCPUs, summing to 40 s.", "Its runs, timed or not, include those on the perfect crystal, and the semilocal search for the defect's structures."]}}